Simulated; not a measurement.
{"material": "amorphous SiO₂/largely crystalline HfO₂ with an oxide layer of 50% Ba and 50% Y, at 3.6×10¹⁴ cations/cm²", "family": "thinner and thicker dipole layers between amorphous silica and largely crystalline hafnia", "design": {"dopant": "Y", "codopant": "Ba", "share": 50, "cations": 4}, "added_cations_1e14_per_cm2": {"Ba": 1.81, "Y": 1.81}, "method": "Learned potentials made this structure. NEP89 quenched the two films, and PET-MAD relaxed them, and then, with every mass set to 25 u, melted the middle of the stack at 5000 K, held it at 3200 K for 4.5 ps, cooled it to 1400 K in 9 ps and then to 100 K, and relaxed it. r²SCAN at 500 eV (PAW, Γ point, dipole correction) then relaxed it for up to 12 steps, towards 0.12 eV/Å. Atoms tagged 0 stayed where the potentials put them, and those tagged 2 moved as one body. The undoped stacks' and crystalline oxides' values were calculated beforehand in the DFT code, with the same PAW files. A threshold shift is the vacuum step of a blank, which is the same stack with a layer of HfO₂, less this stack's. The blank's layer has as many cations as this one. What HSE06 adds to the blank is taken from a blank with eight. No cell was tested for whether bonds still join the silica to the hafnia.", "check_against_measurements": "At this dose the method failed its check. With La, Al and Y, mean shifts from the blank were 0.165 V off, where predicting no shift gives 0.166, though the three came out in the measured order. From the stack with no layer, which wasn't the check's zero, they were 0.05 V off. The measured values were interpolated or scaled from other doses, and the other elements and quantities are unchecked at this one. No measured shift was compared for Ba. Measured with Y alone, in other stacks: −0.14 V for 0.1 nm of its oxide, and −0.22 V for 0.7 nm (Zheng et al., IEEE Transactions on Electron Devices, 2022).", "limits": "There is no silicon channel, gate metal or fixed charge, and the layer was put at the interface by hand. The potentials have no explicit long-range electrostatics. PET-MAD's energies favour large dipoles more than r²SCAN's do, so it probably exaggerates differences between layers. The slab's free faces can set its gap. The melt's height is fixed by an assumed volume for each oxide, which the added thickness mostly repeats.", "note": "This is one small glass. Its step scatters from glass to glass by 0.6 to 1.2 V, depending on the layer, so only the mean of many is a prediction. A state's shares are as the DFT code divides it among the atoms, and another division would give other shares.", "zero_of_the_shifts": "The blank only adds HfO₂ to HfO₂, which should shift nothing, yet its vacuum step lies 0.21 ± 0.05 V from that of the stack with no layer, for an unknown cause. So the zero of these shifts is unsure by about that much, and those from the blank were mostly more negative than the measured ones.", "threshold_shift_of_all_cells_V": {"mean": -0.535, "standard_error": 0.074, "cells": 128, "mean_from_the_stack_with_no_layer": -0.322}, "r2SCAN": {"vacuum_step_hafnia_less_silica_eV": -1.742, "slab_gap_eV": 3.948, "highest_filled_state_shares": {"Si": 0.04, "O": 0.94, "Hf": 0.0, "Y": 0.0, "Ba": 0.02}, "lowest_empty_state_shares": {"Si": 0.0, "O": 0.4, "Hf": 0.59, "Y": 0.0, "Ba": 0.0}, "threshold_shift_V": 0.183, "largest_force_left_eV_per_angstrom": 0.039, "dopants": {"Ba": {"effective_coordination_number": 4.48, "oxygen_bond_angstrom": 2.635, "share_of_its_oxygens_on_Si": 0.5, "share_of_its_oxygens_on_Hf": 0.67}, "Y": {"effective_coordination_number": 4.47, "oxygen_bond_angstrom": 2.253, "share_of_its_oxygens_on_Si": 0.73, "share_of_its_oxygens_on_Hf": 0.45}}, "Si_O_Si_bridges": 43, "oxygens_on_one_Si": 10, "O_O_bonds": 0}, "structure_from_the_learned_potentials": {"cell_angstrom": [10.5, 10.5, 28.0], "elements": "Si O Si O Si O Si Si O O O Si O Si O O O Si O O O O Si O Si O O O O Si O O O O O O Si Si Si Si Si O O O O O Si O O O O O O O O O Si O O O Si Si O O O Si O Si O O Si Si O O Hf Hf O O Hf O Hf O O O O Hf Hf O Hf O Hf O O Hf O O O O O Hf O Hf O O O O Hf O O O O Hf O O Hf O O Hf Hf O O Hf O Hf Hf O Hf O O O Hf O O O Hf O O O O O O Hf Hf O O O O Y Ba O O Ba Y", "tags": "010100001111110111111101100110010010111010000111100000100001010011010010121221122121122112221112211121211111221211112211122212121221221222121222111111111", "positions_angstrom": [[3.743, 9.258, 7.245], [4.011, 3.312, 10.857], [0.996, 9.025, 6.404], [3.54, 3.162, 13.418], [5.669, 6.847, 7.411], [3.729, 0.395, 7.459], [1.188, 6.043, 6.084], [9.689, 3.949, 5.853], [8.66, 9.594, 12.945], [2.567, 9.919, 14.621], [1.604, 1.23, 18.88], [8.764, 1.319, 9.335], [1.282, 7.646, 10.222], [0.0, 3.538, 10.946], [6.398, 7.084, 8.836], [8.288, 5.66, 13.673], [3.949, 3.148, 17.377], [5.371, 3.259, 9.896], [0.352, 4.672, 9.868], [8.659, 0.185, 10.479], [8.217, 1.709, 12.664], [9.417, 2.587, 10.192], [3.985, 4.706, 6.206], [0.343, 0.883, 15.366], [6.589, 1.88, 12.382], [5.349, 4.508, 5.28], [6.988, 3.467, 7.114], [2.758, 1.037, 12.074], [1.374, 9.073, 12.37], [10.188, 5.199, 8.519], [9.614, 4.097, 7.48], [0.114, 0.823, 12.096], [8.946, 6.193, 8.803], [3.477, 3.138, 6.444], [2.162, 6.542, 12.547], [4.702, 2.614, 8.526], [4.89, 3.167, 14.41], [8.965, 5.837, 12.221], [2.965, 2.675, 11.942], [4.295, 1.884, 7.141], [9.034, 0.334, 12.089], [2.595, 9.152, 6.096], [4.532, 5.652, 7.456], [8.241, 4.316, 5.148], [0.747, 9.041, 8.014], [1.442, 3.163, 11.6], [1.146, 7.509, 11.855], [7.814, 6.075, 11.093], [10.084, 6.994, 12.152], [8.18, 1.117, 6.109], [0.695, 7.567, 5.737], [9.844, 1.242, 8.119], [0.072, 10.287, 5.916], [0.232, 5.026, 5.267], [1.668, 10.267, 10.103], [2.716, 5.594, 5.681], [6.854, 4.629, 5.962], [5.634, 1.477, 6.329], [7.288, 1.22, 8.52], [6.378, 2.372, 10.839], [9.772, 1.103, 6.467], [1.193, 9.985, 15.397], [5.046, 8.304, 6.909], [3.22, 8.6, 8.638], [6.336, 4.594, 9.567], [7.383, 5.938, 9.529], [6.85, 6.189, 6.472], [1.733, 8.864, 9.275], [0.929, 5.877, 7.695], [10.278, 2.436, 5.669], [1.485, 0.045, 11.696], [7.044, 1.832, 7.024], [0.339, 8.589, 15.43], [3.023, 3.068, 20.84], [5.183, 1.557, 17.408], [1.774, 6.56, 22.426], [5.878, 4.815, 22.85], [1.227, 3.083, 17.23], [2.867, 10.048, 18.719], [0.628, 4.811, 22.852], [1.775, 3.062, 22.426], [4.885, 4.498, 15.3], [8.272, 3.062, 20.84], [6.868, 1.104, 18.493], [1.523, 10.012, 17.077], [9.686, 8.31, 21.322], [7.024, 3.063, 22.427], [4.17, 8.307, 19.124], [2.58, 3.072, 18.799], [0.63, 8.311, 22.846], [4.437, 8.314, 21.322], [5.552, 10.064, 21.036], [6.557, 6.48, 17.08], [5.336, 4.83, 17.424], [4.162, 4.929, 19.169], [0.63, 1.313, 22.849], [8.272, 6.566, 20.84], [9.373, 1.387, 19.146], [9.186, 2.971, 16.98], [5.317, 8.167, 17.246], [3.071, 4.816, 22.798], [7.946, 6.553, 18.666], [0.3, 6.559, 21.036], [9.657, 4.29, 12.16], [9.298, 6.648, 17.192], [1.581, 4.844, 18.98], [8.156, 10.071, 18.797], [9.386, 10.007, 17.267], [0.302, 3.063, 21.036], [3.021, 10.062, 20.838], [9.38, 8.27, 19.218], [9.687, 4.811, 21.323], [3.997, 6.58, 17.098], [5.789, 8.795, 15.429], [0.176, 8.238, 17.512], [1.638, 8.338, 18.951], [8.322, 1.316, 22.798], [1.773, 10.061, 22.423], [0.116, 4.822, 17.373], [4.14, 1.316, 19.192], [5.714, 0.607, 12.73], [9.687, 1.313, 21.322], [5.879, 1.313, 22.852], [7.023, 6.564, 22.425], [7.964, 3.061, 18.616], [3.072, 8.313, 22.797], [2.736, 6.55, 18.739], [3.071, 1.315, 22.791], [4.344, 10.145, 17.204], [8.318, 4.814, 22.795], [4.437, 4.814, 21.323], [9.348, 4.754, 19.054], [8.322, 8.313, 22.798], [8.271, 10.064, 20.841], [0.135, 1.359, 17.369], [5.551, 3.063, 21.038], [3.022, 6.563, 20.84], [5.88, 8.316, 22.849], [4.896, 1.754, 15.289], [0.298, 10.062, 21.036], [6.852, 4.807, 18.922], [4.439, 1.313, 21.32], [7.025, 10.063, 22.427], [5.551, 6.565, 21.035], [6.251, 3.108, 13.463], [6.51, 3.143, 17.115], [1.331, 6.522, 17.163], [4.612, 10.269, 14.366], [8.295, 8.06, 14.765], [0.019, 4.704, 15.334], [6.906, 8.509, 18.489], [2.46, 5.757, 14.767], [8.974, 3.717, 14.426]]}, "structure_after_r2SCAN": {"cell_angstrom": [10.5, 10.5, 28.0], "elements": "Si O Si O Si O Si Si O O O Si O Si O O O Si O O O O Si O Si O O O O Si O O O O O O Si Si Si Si Si O O O O O Si O O O O O O O O O Si O O O Si Si O O O Si O Si O O Si Si O O Hf Hf O O Hf O Hf O O O O Hf Hf O Hf O Hf O O Hf O O O O O Hf O Hf O O O O Hf O O O O Hf O O Hf O O Hf Hf O O Hf O Hf Hf O Hf O O O Hf O O O Hf O O O O O O Hf Hf O O O O Y Ba O O Ba Y", "tags": "010100001111110111111101100110010010111010000111100000100001010011010010121221122121122112221112211121211111221211112211122212121221221222121222111111111", "positions_angstrom": [[3.743, 9.258, 7.245], [3.927, 3.323, 10.777], [0.996, 9.025, 6.404], [3.429, 3.217, 13.286], [5.669, 6.847, 7.411], [3.729, 0.395, 7.459], [1.188, 6.043, 6.084], [9.689, 3.949, 5.853], [8.429, 9.479, 12.793], [1.837, 10.669, 14.394], [0.992, 1.616, 18.801], [8.752, 1.304, 9.315], [1.254, 7.6, 10.181], [-0.079, 3.532, 10.93], [6.398, 7.084, 8.836], [8.133, 5.645, 13.614], [3.346, 3.507, 17.102], [5.338, 3.282, 9.884], [0.334, 4.654, 9.866], [8.648, 0.141, 10.416], [8.098, 1.624, 12.626], [9.343, 2.577, 10.192], [3.985, 4.706, 6.206], [-0.441, 1.476, 15.193], [6.48, 1.882, 12.388], [5.349, 4.508, 5.28], [6.988, 3.467, 7.114], [2.726, 1.004, 12.019], [1.512, 8.956, 12.37], [10.188, 5.199, 8.519], [9.614, 4.097, 7.48], [0.017, 0.64, 12.157], [8.946, 6.193, 8.803], [3.477, 3.138, 6.444], [2.189, 6.411, 12.43], [4.702, 2.614, 8.526], [4.758, 3.337, 14.283], [8.924, 5.825, 12.238], [2.888, 2.66, 11.837], [4.295, 1.884, 7.141], [8.911, 0.244, 12.038], [2.595, 9.152, 6.096], [4.532, 5.652, 7.456], [8.241, 4.316, 5.148], [0.747, 9.041, 8.014], [1.34, 3.056, 11.546], [1.165, 7.418, 11.805], [7.817, 6.112, 11.074], [10.113, 6.926, 12.169], [8.18, 1.117, 6.109], [0.695, 7.567, 5.737], [9.844, 1.242, 8.119], [0.072, 10.287, 5.916], [0.232, 5.026, 5.267], [1.59, 10.219, 10.136], [2.716, 5.594, 5.681], [6.854, 4.629, 5.962], [5.634, 1.477, 6.329], [7.288, 1.22, 8.52], [6.296, 2.378, 10.849], [9.772, 1.103, 6.467], [0.471, 10.588, 15.181], [5.046, 8.304, 6.909], [3.22, 8.6, 8.638], [6.329, 4.598, 9.567], [7.385, 5.944, 9.525], [6.85, 6.189, 6.472], [1.722, 8.843, 9.275], [0.929, 5.877, 7.695], [10.278, 2.436, 5.669], [1.432, -0.042, 11.741], [7.044, 1.832, 7.024], [-0.323, 9.156, 15.228], [2.37, 3.462, 20.646], [4.605, 1.898, 17.256], [1.121, 6.954, 22.232], [5.225, 5.208, 22.656], [0.618, 3.443, 17.148], [2.231, 10.46, 18.508], [-0.025, 5.204, 22.658], [1.122, 3.456, 22.232], [4.651, 4.716, 15.089], [7.62, 3.455, 20.646], [6.254, 1.451, 18.356], [0.881, 10.589, 16.845], [9.033, 8.704, 21.128], [6.372, 3.456, 22.232], [3.531, 8.665, 18.92], [2.021, 3.476, 18.601], [-0.023, 8.704, 22.652], [3.784, 8.708, 21.128], [4.899, 10.458, 20.842], [5.967, 6.844, 16.884], [4.783, 5.177, 17.255], [3.529, 5.265, 18.97], [-0.023, 1.706, 22.655], [7.619, 6.959, 20.645], [8.741, 1.795, 18.991], [8.582, 3.361, 16.808], [4.674, 8.503, 17.033], [2.418, 5.21, 22.604], [7.356, 6.948, 18.455], [-0.353, 6.952, 20.842], [9.605, 4.274, 12.149], [8.702, 7.038, 16.948], [0.977, 5.264, 18.775], [7.519, 10.424, 18.611], [8.783, 10.434, 17.124], [-0.35, 3.456, 20.842], [2.368, 10.455, 20.644], [8.759, 8.635, 19.006], [9.034, 5.204, 21.129], [3.404, 6.878, 16.891], [5.036, 9.005, 15.176], [-0.449, 8.65, 17.228], [1.015, 8.775, 18.655], [7.669, 1.71, 22.604], [1.12, 10.454, 22.229], [-0.444, 5.242, 17.188], [3.51, 1.725, 19.0], [5.526, 0.686, 12.778], [9.034, 1.707, 21.128], [5.226, 1.706, 22.657], [6.37, 6.957, 22.231], [7.368, 3.464, 18.463], [2.419, 8.706, 22.602], [2.12, 6.955, 18.517], [2.418, 1.708, 22.597], [3.728, 10.495, 17.02], [7.666, 5.207, 22.6], [3.784, 5.208, 21.129], [8.727, 5.165, 18.862], [7.669, 8.707, 22.604], [7.618, 10.458, 20.647], [-0.481, 1.753, 17.323], [4.898, 3.457, 20.844], [2.369, 6.957, 20.645], [5.227, 8.709, 22.655], [4.63, 1.951, 15.179], [-0.355, 10.455, 20.842], [6.238, 5.22, 18.765], [3.786, 1.706, 21.126], [6.372, 10.457, 22.233], [4.898, 6.958, 20.841], [6.19, 3.161, 13.452], [5.916, 3.485, 17.049], [0.743, 6.937, 16.922], [3.973, 10.573, 14.138], [7.555, 8.055, 14.506], [-0.318, 4.894, 15.22], [6.287, 8.89, 18.239], [2.115, 5.632, 14.657], [8.797, 3.585, 14.415]]}, "run_times": ["melt and quench of 2 cells with the learned potential PET-MAD, 64 runs (153 atoms): 1,870 to 5,090 s each on 4 vCPUs (AMD EPYC, Intel Xeon).", "r²SCAN relaxation, 128 runs (153 atoms): 103 to 1,250 s each on 16 vCPUs (AMD EPYC, Intel Xeon).", "HSE06 single point, 4 runs (153 atoms): 381 to 768 s each on 16 vCPUs (AMD EPYC, Intel Xeon)."]}